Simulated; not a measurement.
{"material": "amorphous Al₀.₈Nd₀.₂O₁.₅ on 4H-SiC", "family": "amorphous insulators on GaN and silicon carbide", "design": {"channel": "4H-SiC", "host": "Al", "guest": "Nd", "share": 0.2, "nitrogen": 0}, "what": "one periodic stack of amorphous Al₀.₈Nd₀.₂O₁.₅ and 4H-SiC(0001), with two interfaces", "formula": "Al35Nd9C120H24O78Si120", "method": "Quenched from the melt with the learned potential PET-MAD, and partly relaxed in r²SCAN (our DFT code) with the channel's inner planes held. The barriers use this stack's line-up, HSE06 edges for the channel, and dielectric-dependent PBE0 edges for the vibrating glass. The channel is two mirrored halves, whose backs are capped with hydrogen and face each other across a gap.", "check_against_measurements": {"summary": "Barriers for holes were compared with 18 photoemission values from three groups, mostly of simple oxides on GaN. A change of insulator within one group's values was 0.63 eV off, against 1.03 eV for predicting no change, but among the metal oxides alone it was hardly better than predicting no change. Barriers for electrons failed the same check (1.6 eV off, no better than no change), and oxynitrides, the interface's own dipole and the other properties are unchecked.", "properties": {"barrier for holes": {"bar": "missed, with an error in a change of 0.63 eV, where 0.5 was allowed and predicting no change gives 1.03", "least_change_taken_as_resolved": "0.65 eV"}}, "failed": {"barrier for electrons": "an error in a change of 1.63 eV, against a bar of 0.50 and 1.60 for predicting no change"}}, "known_limit": "Against 12 measured cases on GaN and SiC, ten of this method's conduction edges were within about 0.8 eV, as often high as low. MgO's was about 3 eV too low, and that of an oxide of Al and Ti 1.5 eV too high. So a change in the barrier for electrons between insulators was no better than predicting none. Where our DFT code holds a lanthanide's 4f shell in the core, it uses pslibrary's PAW files with an added f projector. That projector was set by agreement with VASP, so a repeat in VASP isn't wholly independent.", "caveats": ["The learned potential treated Nd as La. DFT has Nd with its 4f shell in the core, so the edges leave out any 4f levels.", "By our own rule, a cell is partly crystallised if its cations' strongest Bragg peak is over half a perfect crystal's. Glassy ones have 0.15 to 0.4 of it, and some lie between.", "The hybrid's gaps of these glasses can miss those of real films by about 2 eV either way. Silica's is 9.9 eV against a measured 8.9 (Afanas'ev and Stesmans, 2000), and MgO's barriers on GaN are 2.3 eV for holes and 0.1 for electrons, against a measured 1.2 and 2.8 (Supardan and colleagues, 2019)."], "against_photoemission": "This very pair wasn't compared. In the check's Al₂O₃ on 4H-SiC, the insulator's conduction edge over the channel's valence edge is 0.82 eV below one group's measured value, and the barrier for holes is 0.71 eV above one group's measured value. This design may miss by another amount.", "quench_ps": 13.8, "partly_crystallised": false, "strongest_bragg_peak_of_the_cations": 0.197, "barriers_ev": {"electrons": 1.193, "holes": 2.392}, "r2scan_gap_at_one_k_point_ev": 3.065, "largest_force_left_ev_angstrom": 0.086, "structure_from_learned_potential": {"lattice_angstrom": [[9.228, 5.328, 0.0], [-9.228, 5.328, 0.0], [0.0, 0.0, 45.248]], "sites_fractional": [["Si", 0.0021, 0.5024, 0.6049], ["Si", 0.1641, 0.8339, 0.6044], ["Si", 0.9969, 0.0039, 0.6066], ["Si", 0.1694, 0.3438, 0.6063], ["Si", 0.3388, 0.6717, 0.6056], ["Si", 0.3301, 0.1683, 0.605], ["Si", 0.504, 0.5047, 0.605], ["Si", 0.6677, 0.8395, 0.6048], ["Si", 0.4985, 0.0035, 0.6062], ["Si", 0.6665, 0.3386, 0.6055], ["Si", 0.8355, 0.6711, 0.6041], ["Si", 0.8327, 0.1767, 0.6072], ["C", 0.1689, 0.6688, 0.5922], ["C", 0.3309, 0.0015, 0.5915], ["C", 0.165, 0.1721, 0.593], ["C", 0.3375, 0.5048, 0.5915], ["C", 0.5012, 0.8386, 0.5917], ["C", 0.499, 0.3357, 0.5923], ["C", 0.6687, 0.6712, 0.5912], ["C", 0.833, 0.0076, 0.5926], ["C", 0.6645, 0.1706, 0.5923], ["C", 0.8352, 0.5031, 0.5914], ["C", 0.0005, 0.838, 0.5914], ["C", 0.0015, 0.3374, 0.5917], ["Si", 0.1671, 0.6668, 0.55], ["Si", 0.3329, 0.0001, 0.5498], ["Si", 0.166, 0.1676, 0.5505], ["Si", 0.3341, 0.5007, 0.5499], ["Si", 0.5002, 0.8343, 0.55], ["Si", 0.4997, 0.3336, 0.55], ["Si", 0.6668, 0.6673, 0.5496], ["Si", 0.8333, 0.0018, 0.5504], ["Si", 0.6663, 0.1671, 0.5504], ["Si", 0.8337, 0.5001, 0.5497], ["Si", 0.0001, 0.8344, 0.5498], ["Si", 0.0001, 0.3336, 0.5501], ["C", 0.1667, 0.5, 0.5362], ["C", 0.3333, 0.8333, 0.5362], ["C", 0.1667, 1.0, 0.5362], ["C", 0.3333, 0.3333, 0.5362], ["C", 0.5, 0.6667, 0.5362], ["C", 0.5, 0.1667, 0.5362], ["C", 0.6667, 0.5, 0.5362], ["C", 0.8333, 0.8333, 0.5362], ["C", 0.6667, 1.0, 0.5362], ["C", 0.8333, 0.3333, 0.5362], ["C", 0.0, 0.6667, 0.5362], ["C", 0.0, 0.1667, 0.5362], ["Si", 0.1667, 0.5, 0.4944], ["Si", 0.3333, 0.8333, 0.4944], ["Si", 0.1667, 1.0, 0.4944], ["Si", 0.3333, 0.3333, 0.4944], ["Si", 0.5, 0.6667, 0.4944], ["Si", 0.5, 0.1667, 0.4944], ["Si", 0.6667, 0.5, 0.4944], ["Si", 0.8333, 0.8333, 0.4944], ["Si", 0.6667, 1.0, 0.4944], ["Si", 0.8333, 0.3333, 0.4944], ["Si", 0.0, 0.6667, 0.4944], ["Si", 0.0, 0.1667, 0.4944], ["C", 0.1667, 0.6667, 0.4804], ["C", 0.3333, 0.0, 0.4804], ["C", 0.1667, 0.1667, 0.4804], ["C", 0.3333, 0.5, 0.4804], ["C", 0.5, 0.8333, 0.4804], ["C", 0.5, 0.3333, 0.4804], ["C", 0.6667, 0.6667, 0.4804], ["C", 0.8333, 0.0, 0.4804], ["C", 0.6667, 0.1667, 0.4804], ["C", 0.8333, 0.5, 0.4804], ["C", 0.0, 0.8333, 0.4804], ["C", 0.0, 0.3333, 0.4804], ["Si", 0.1667, 0.6667, 0.4387], ["Si", 0.3333, 0.0, 0.4387], ["Si", 0.1667, 0.1667, 0.4387], ["Si", 0.3333, 0.5, 0.4387], ["Si", 0.5, 0.8333, 0.4387], ["Si", 0.5, 0.3333, 0.4387], ["Si", 0.6667, 0.6667, 0.4387], ["Si", 0.8333, 0.0, 0.4387], ["Si", 0.6667, 0.1667, 0.4387], ["Si", 0.8333, 0.5, 0.4387], ["Si", 0.0, 0.8333, 0.4387], ["Si", 0.0, 0.3333, 0.4387], ["C", 1.0, 0.5, 0.4249], ["C", 0.1667, 0.8333, 0.4249], ["C", 0.0, 0.0, 0.4249], ["C", 0.1667, 0.3333, 0.4249], ["C", 0.3333, 0.6667, 0.4249], ["C", 0.3333, 0.1667, 0.4249], ["C", 0.5, 0.5, 0.4249], ["C", 0.6667, 0.8333, 0.4249], ["C", 0.5, 1.0, 0.4249], ["C", 0.6667, 0.3333, 0.4249], ["C", 0.8333, 0.6667, 0.4249], ["C", 0.8333, 0.1667, 0.4249], ["Si", 1.0, 0.5, 0.3831], ["Si", 0.1667, 0.8333, 0.3831], ["Si", 0.0, 0.0, 0.3831], ["Si", 0.1667, 0.3333, 0.3831], ["Si", 0.3333, 0.6667, 0.3831], ["Si", 0.3333, 0.1667, 0.3831], ["Si", 0.5, 0.5, 0.3831], ["Si", 0.6667, 0.8333, 0.3831], ["Si", 0.5, 1.0, 0.3831], ["Si", 0.6667, 0.3333, 0.3831], ["Si", 0.8333, 0.6667, 0.3831], ["Si", 0.8333, 0.1667, 0.3831], ["C", 0.1667, 0.6667, 0.3691], ["C", 0.3333, 0.0, 0.3691], ["C", 0.1667, 0.1667, 0.3691], ["C", 0.3333, 0.5, 0.3691], ["C", 0.5, 0.8333, 0.3691], ["C", 0.5, 0.3333, 0.3691], ["C", 0.6667, 0.6667, 0.3691], ["C", 0.8333, 0.0, 0.3691], ["C", 0.6667, 0.1667, 0.3691], ["C", 0.8333, 0.5, 0.3691], ["C", 0.0, 0.8333, 0.3691], ["C", 0.0, 0.3333, 0.3691], ["H", 0.1667, 0.6667, 0.3455], ["H", 0.3333, 0.0, 0.3455], ["H", 0.1667, 0.1667, 0.3455], ["H", 0.3333, 0.5, 0.3455], ["H", 0.5, 0.8333, 0.3455], ["H", 0.5, 0.3333, 0.3455], ["H", 0.6667, 0.6667, 0.3455], ["H", 0.8333, 0.0, 0.3455], ["H", 0.6667, 0.1667, 0.3455], ["H", 0.8333, 0.5, 0.3455], ["H", 0.0, 0.8333, 0.3455], ["H", 0.0, 0.3333, 0.3455], ["Si", 0.0007, 0.4973, 0.9991], ["Si", 0.1665, 0.8342, 0.9996], ["Si", 0.9995, 0.9938, 0.0006], ["Si", 0.166, 0.3327, 0.9991], ["Si", 0.3384, 0.6687, 0.0004], ["Si", 0.3365, 0.1714, 0.0006], ["Si", 0.5019, 0.5023, 0.0014], ["Si", 0.6727, 0.8403, 0.0018], ["Si", 0.5013, 0.0042, 0.9987], ["Si", 0.6701, 0.3348, 0.9999], ["Si", 0.8348, 0.6653, 0.0002], ["Si", 0.8387, 0.1673, 0.9997], ["C", 0.1689, 0.6668, 0.0125], ["C", 0.3341, 0.0013, 0.0134], ["C", 0.1662, 0.1653, 0.013], ["C", 0.3334, 0.4996, 0.0141], ["C", 0.503, 0.8377, 0.0136], ["C", 0.5044, 0.3366, 0.0144], ["C", 0.6696, 0.67, 0.014], ["C", 0.8378, 0.0027, 0.0146], ["C", 0.6702, 0.1676, 0.013], ["C", 0.8354, 0.4996, 0.0136], ["C", 0.0006, 0.8308, 0.0147], ["C", 0.0013, 0.3335, 0.0139], ["Si", 0.1669, 0.6665, 0.0552], ["Si", 0.3334, 0.0001, 0.0554], ["Si", 0.1664, 0.1664, 0.0553], ["Si", 0.3328, 0.4997, 0.0557], ["Si", 0.5003, 0.8344, 0.0557], ["Si", 0.501, 0.334, 0.0559], ["Si", 0.6673, 0.6673, 0.0559], ["Si", 0.8342, 0.0007, 0.0561], ["Si", 0.6673, 0.1668, 0.0553], ["Si", 0.8336, 0.4997, 0.0555], ["Si", 0.0002, 0.8329, 0.056], ["Si", 0.0001, 0.3334, 0.0556], ["C", 0.1667, 0.5, 0.0694], ["C", 0.3333, 0.8333, 0.0694], ["C", 0.1667, 1.0, 0.0694], ["C", 0.3333, 0.3333, 0.0694], ["C", 0.5, 0.6667, 0.0694], ["C", 0.5, 0.1667, 0.0694], ["C", 0.6667, 0.5, 0.0694], ["C", 0.8333, 0.8333, 0.0694], ["C", 0.6667, 1.0, 0.0694], ["C", 0.8333, 0.3333, 0.0694], ["C", 0.0, 0.6667, 0.0694], ["C", 0.0, 0.1667, 0.0694], ["Si", 0.1667, 0.5, 0.1113], ["Si", 0.3333, 0.8333, 0.1113], ["Si", 0.1667, 1.0, 0.1113], ["Si", 0.3333, 0.3333, 0.1113], ["Si", 0.5, 0.6667, 0.1113], ["Si", 0.5, 0.1667, 0.1113], ["Si", 0.6667, 0.5, 0.1113], ["Si", 0.8333, 0.8333, 0.1113], ["Si", 0.6667, 1.0, 0.1113], ["Si", 0.8333, 0.3333, 0.1113], ["Si", 0.0, 0.6667, 0.1113], ["Si", 0.0, 0.1667, 0.1113], ["C", 0.1667, 0.6667, 0.1252], ["C", 0.3333, 0.0, 0.1252], ["C", 0.1667, 0.1667, 0.1252], ["C", 0.3333, 0.5, 0.1252], ["C", 0.5, 0.8333, 0.1252], ["C", 0.5, 0.3333, 0.1252], ["C", 0.6667, 0.6667, 0.1252], ["C", 0.8333, 0.0, 0.1252], ["C", 0.6667, 0.1667, 0.1252], ["C", 0.8333, 0.5, 0.1252], ["C", 0.0, 0.8333, 0.1252], ["C", 0.0, 0.3333, 0.1252], ["Si", 0.1667, 0.6667, 0.1669], ["Si", 0.3333, 0.0, 0.1669], ["Si", 0.1667, 0.1667, 0.1669], ["Si", 0.3333, 0.5, 0.1669], ["Si", 0.5, 0.8333, 0.1669], ["Si", 0.5, 0.3333, 0.1669], ["Si", 0.6667, 0.6667, 0.1669], ["Si", 0.8333, 0.0, 0.1669], ["Si", 0.6667, 0.1667, 0.1669], ["Si", 0.8333, 0.5, 0.1669], ["Si", 0.0, 0.8333, 0.1669], ["Si", 0.0, 0.3333, 0.1669], ["C", 1.0, 0.5, 0.1807], ["C", 0.1667, 0.8333, 0.1807], ["C", 0.0, 0.0, 0.1807], ["C", 0.1667, 0.3333, 0.1807], ["C", 0.3333, 0.6667, 0.1807], ["C", 0.3333, 0.1667, 0.1807], ["C", 0.5, 0.5, 0.1807], ["C", 0.6667, 0.8333, 0.1807], ["C", 0.5, 1.0, 0.1807], ["C", 0.6667, 0.3333, 0.1807], ["C", 0.8333, 0.6667, 0.1807], ["C", 0.8333, 0.1667, 0.1807], ["Si", 1.0, 0.5, 0.2226], ["Si", 0.1667, 0.8333, 0.2226], ["Si", 0.0, 0.0, 0.2226], ["Si", 0.1667, 0.3333, 0.2226], ["Si", 0.3333, 0.6667, 0.2226], ["Si", 0.3333, 0.1667, 0.2226], ["Si", 0.5, 0.5, 0.2226], ["Si", 0.6667, 0.8333, 0.2226], ["Si", 0.5, 1.0, 0.2226], ["Si", 0.6667, 0.3333, 0.2226], ["Si", 0.8333, 0.6667, 0.2226], ["Si", 0.8333, 0.1667, 0.2226], ["C", 0.1667, 0.6667, 0.2365], ["C", 0.3333, 0.0, 0.2365], ["C", 0.1667, 0.1667, 0.2365], ["C", 0.3333, 0.5, 0.2365], ["C", 0.5, 0.8333, 0.2365], ["C", 0.5, 0.3333, 0.2365], ["C", 0.6667, 0.6667, 0.2365], ["C", 0.8333, 0.0, 0.2365], ["C", 0.6667, 0.1667, 0.2365], ["C", 0.8333, 0.5, 0.2365], ["C", 0.0, 0.8333, 0.2365], ["C", 0.0, 0.3333, 0.2365], ["H", 0.1667, 0.6667, 0.2602], ["H", 0.3333, 0.0, 0.2602], ["H", 0.1667, 0.1667, 0.2602], ["H", 0.3333, 0.5, 0.2602], ["H", 0.5, 0.8333, 0.2602], ["H", 0.5, 0.3333, 0.2602], ["H", 0.6667, 0.6667, 0.2602], ["H", 0.8333, 0.0, 0.2602], ["H", 0.6667, 0.1667, 0.2602], ["H", 0.8333, 0.5, 0.2602], ["H", 0.0, 0.8333, 0.2602], ["H", 0.0, 0.3333, 0.2602], ["O", 0.1631, 0.8313, 0.6418], ["Al", 0.5117, 0.6673, 0.6606], ["O", 0.1275, 0.9052, 0.8149], ["O", 0.4954, 0.5672, 0.8149], ["O", 0.251, 0.6098, 0.7419], ["O", 0.866, 0.3473, 0.9179], ["O", 0.2522, 0.0633, 0.7669], ["O", 0.3037, 0.0169, 0.693], ["O", 0.0731, 0.6823, 0.782], ["O", 0.9705, 0.6531, 0.92], ["O", 0.1368, 0.2759, 0.7665], ["O", 0.4193, 0.1679, 0.9127], ["O", 0.9186, 0.1856, 0.8083], ["Al", 0.1761, 0.8772, 0.7759], ["Nd", 0.7525, 0.7508, 0.8157], ["Al", 0.0096, 0.3151, 0.9376], ["O", 0.8388, 0.0083, 0.692], ["O", 0.4771, 0.0001, 0.642], ["Al", 0.3962, 0.811, 0.8661], ["O", 0.055, 0.3336, 0.6926], ["O", 0.6705, 0.4619, 0.914], ["Al", 0.9978, 0.0179, 0.8915], ["O", 0.5511, 0.3972, 0.8534], ["O", 0.6782, 0.3626, 0.6418], ["Al", 0.2092, 0.1822, 0.7504], ["Al", 0.7745, 0.085, 0.7814], ["Al", 0.768, 0.4282, 0.716], ["Nd", 0.1972, 0.6845, 0.9256], ["O", 0.8409, 0.6715, 0.6406], ["O", 0.0923, 0.9435, 0.9138], ["O", 0.9812, 0.8205, 0.6866], ["Al", 0.6999, 0.5134, 0.8774], ["Al", 0.4061, 0.4169, 0.8391], ["O", 0.6244, 0.1072, 0.7912], ["Al", 0.4488, 0.9914, 0.8071], ["O", 0.8214, 0.5565, 0.8071], ["O", 0.9091, 0.0145, 0.8577], ["Al", 0.4024, 0.6473, 0.7211], ["O", 0.1911, 0.0773, 0.8682], ["Al", 0.1677, 0.504, 0.6693], ["O", 0.3591, 0.1943, 0.965], ["Al", 0.6599, 0.7718, 0.89], ["O", 0.8567, 0.1569, 0.9631], ["Al", 0.8517, 0.3351, 0.8799], ["O", 0.9914, 0.1499, 0.9176], ["O", 0.324, 0.4236, 0.872], ["Nd", 0.063, 0.6533, 0.8322], ["Al", 0.8762, 0.5982, 0.769], ["O", 0.9826, 0.9944, 0.6422], ["Al", 0.1158, 0.6424, 0.7286], ["O", 0.8094, 0.1165, 0.7433], ["Al", 0.4979, 0.1737, 0.947], ["Nd", 0.4693, 0.0175, 0.7321], ["O", 0.7388, 0.1868, 0.8564], ["Al", 0.6869, 0.5358, 0.6661], ["O", 0.1602, 0.8272, 0.7348], ["O", 0.2462, 0.2607, 0.8211], ["O", 0.8376, 0.477, 0.8632], ["O", 0.768, 0.2686, 0.6989], ["Al", 0.2682, 0.0198, 0.896], ["O", 0.3642, 0.6807, 0.964], ["O", 0.3214, 0.8912, 0.8897], ["O", 0.1017, 0.0776, 0.7193], ["Al", 0.008, 0.6835, 0.6667], ["Al", 0.2344, 0.0855, 0.8298], ["O", 0.1806, 0.3718, 0.6421], ["Al", 0.1258, 0.9321, 0.7099], ["O", 0.8409, 0.6591, 0.9639], ["O", 0.8302, 0.2083, 0.6423], ["O", 0.23, 0.6361, 0.8705], ["O", 0.1571, 0.3304, 0.9634], ["O", 0.3775, 0.8319, 0.8281], ["Al", 0.8823, 0.1542, 0.8472], ["O", 0.6631, 0.8297, 0.6412], ["O", 0.1647, 0.4828, 0.8132], ["Al", 0.8218, 0.4837, 0.9364], ["O", 0.7315, 0.6857, 0.8674], ["Al", 0.9927, 0.8083, 0.9421], ["O", 0.3212, 0.1519, 0.6414], ["O", 0.68, 0.7012, 0.6827], ["O", 0.6776, 0.8493, 0.9645], ["O", 0.6777, 0.4356, 0.7515], ["Nd", 0.75, 0.8496, 0.7343], ["Al", 0.5264, 0.6874, 0.9507], ["Nd", 0.3641, 0.656, 0.7897], ["O", 0.8476, 0.5232, 0.6811], ["O", 0.7017, 0.8958, 0.7853], ["O", 0.361, 0.3057, 0.7298], ["O", 0.9311, 0.5304, 0.7372], ["Al", 0.8215, 0.3499, 0.6615], ["O", 0.5228, 0.5171, 0.6422], ["Al", 0.8396, 0.8774, 0.667], ["O", 0.4148, 0.1184, 0.8241], ["Nd", 0.2413, 0.2594, 0.6826], ["O", 0.0062, 0.33, 0.8641], ["O", 0.1332, 0.6399, 0.6885], ["Nd", 0.6648, 0.3163, 0.8214], ["Al", 0.1166, 0.3045, 0.8025], ["O", 0.4998, 0.0234, 0.9627], ["O", 0.5678, 0.8375, 0.8698], ["O", 0.0046, 0.504, 0.6423], ["Al", 0.3229, 0.9957, 0.6557], ["O", 0.163, 0.4493, 0.9153], ["O", 0.6015, 0.4264, 0.6985], ["Al", 0.8583, 0.0067, 0.943], ["O", 0.5194, 0.6488, 0.9142], ["O", 0.9909, 0.4809, 0.9628], ["Al", 0.8833, 0.1843, 0.7064], ["O", 0.6667, 0.3305, 0.9627], ["Nd", 0.3716, 0.3732, 0.922], ["Al", 0.1823, 0.4554, 0.8765], ["O", 0.9723, 0.9589, 0.9645], ["O", 0.5072, 0.8388, 0.7189], ["O", 0.8516, 0.7492, 0.7648], ["O", 0.358, 0.5536, 0.6872], ["O", 0.8154, 0.8863, 0.9122], ["O", 0.3519, 0.6667, 0.6417], ["O", 0.5196, 0.605, 0.7414], ["Al", 0.5355, 0.4501, 0.7333], ["O", 0.3605, 0.8952, 0.7748], ["O", 0.1499, 0.8296, 0.9635], ["O", 0.5035, 0.5217, 0.9653]]}, "structure_after_r2scan": {"lattice_angstrom": [[9.228, 5.328, 0.0], [-9.228, 5.328, 0.0], [0.0, 0.0, 45.248]], "sites_fractional": [["Si", 0.0005, 0.4993, 0.6049], ["Si", 0.1628, 0.8303, 0.6047], ["Si", 0.9954, 1.0, 0.6072], ["Si", 0.168, 0.3399, 0.6063], ["Si", 0.3376, 0.6683, 0.606], ["Si", 0.3284, 0.1653, 0.6056], ["Si", 0.5026, 0.5014, 0.605], ["Si", 0.6664, 0.8356, 0.6053], ["Si", 0.4978, 0.0008, 0.6062], ["Si", 0.6651, 0.335, 0.6054], ["Si", 0.8336, 0.6673, 0.6043], ["Si", 0.8316, 0.1729, 0.6071], ["C", 0.1679, 0.6661, 0.5923], ["C", 0.3298, 0.9991, 0.5917], ["C", 0.1636, 0.1687, 0.5932], ["C", 0.3361, 0.5018, 0.5916], ["C", 0.5003, 0.8358, 0.5919], ["C", 0.4974, 0.3324, 0.5924], ["C", 0.6675, 0.6682, 0.5912], ["C", 0.8319, 0.004, 0.5928], ["C", 0.6637, 0.1676, 0.5922], ["C", 0.8338, 0.5003, 0.5913], ["C", 0.9992, 0.8349, 0.5917], ["C", 0.0005, 0.3346, 0.5917], ["Si", 0.1671, 0.6663, 0.5501], ["Si", 0.3326, 0.9997, 0.55], ["Si", 0.1656, 0.1669, 0.5507], ["Si", 0.334, 0.5002, 0.5501], ["Si", 0.5001, 0.8338, 0.5502], ["Si", 0.4993, 0.3329, 0.5502], ["Si", 0.6667, 0.6669, 0.5498], ["Si", 0.833, 0.0011, 0.5506], ["Si", 0.666, 0.1665, 0.5504], ["Si", 0.8335, 0.4997, 0.5498], ["Si", 0.9999, 0.8339, 0.55], ["Si", 1.0, 0.3332, 0.5501], ["C", 0.1667, 0.5, 0.5362], ["C", 0.3333, 0.8333, 0.5362], ["C", 0.1667, 1.0, 0.5362], ["C", 0.3333, 0.3333, 0.5362], ["C", 0.5, 0.6667, 0.5362], ["C", 0.5, 0.1667, 0.5362], ["C", 0.6667, 0.5, 0.5362], ["C", 0.8333, 0.8333, 0.5362], ["C", 0.6667, 1.0, 0.5362], ["C", 0.8333, 0.3333, 0.5362], ["C", 0.0, 0.6667, 0.5362], ["C", 0.0, 0.1667, 0.5362], ["Si", 0.1667, 0.5, 0.4944], ["Si", 0.3333, 0.8333, 0.4944], ["Si", 0.1667, 1.0, 0.4944], ["Si", 0.3333, 0.3333, 0.4944], ["Si", 0.5, 0.6667, 0.4944], ["Si", 0.5, 0.1667, 0.4944], ["Si", 0.6667, 0.5, 0.4944], ["Si", 0.8333, 0.8333, 0.4944], ["Si", 0.6667, 1.0, 0.4944], ["Si", 0.8333, 0.3333, 0.4944], ["Si", 0.0, 0.6667, 0.4944], ["Si", 0.0, 0.1667, 0.4944], ["C", 0.1667, 0.6667, 0.4804], ["C", 0.3333, 0.0, 0.4804], ["C", 0.1667, 0.1667, 0.4804], ["C", 0.3333, 0.5, 0.4804], ["C", 0.5, 0.8333, 0.4804], ["C", 0.5, 0.3333, 0.4804], ["C", 0.6667, 0.6667, 0.4804], ["C", 0.8333, 0.0, 0.4804], ["C", 0.6667, 0.1667, 0.4804], ["C", 0.8333, 0.5, 0.4804], ["C", 0.0, 0.8333, 0.4804], ["C", 0.0, 0.3333, 0.4804], ["Si", 0.1667, 0.6667, 0.4387], ["Si", 0.3333, 0.0, 0.4387], ["Si", 0.1667, 0.1667, 0.4387], ["Si", 0.3333, 0.5, 0.4387], ["Si", 0.5, 0.8333, 0.4387], ["Si", 0.5, 0.3333, 0.4387], ["Si", 0.6667, 0.6667, 0.4387], ["Si", 0.8333, 0.0, 0.4387], ["Si", 0.6667, 0.1667, 0.4387], ["Si", 0.8333, 0.5, 0.4387], ["Si", 0.0, 0.8333, 0.4387], ["Si", 0.0, 0.3333, 0.4387], ["C", 1.0, 0.5, 0.4249], ["C", 0.1667, 0.8333, 0.4249], ["C", 0.0, 0.0, 0.4249], ["C", 0.1667, 0.3333, 0.4249], ["C", 0.3333, 0.6667, 0.4249], ["C", 0.3333, 0.1667, 0.4249], ["C", 0.5, 0.5, 0.4249], ["C", 0.6667, 0.8333, 0.4249], ["C", 0.5, 1.0, 0.4249], ["C", 0.6667, 0.3333, 0.4249], ["C", 0.8333, 0.6667, 0.4249], ["C", 0.8333, 0.1667, 0.4249], ["Si", 1.0, 0.5, 0.3831], ["Si", 0.1667, 0.8333, 0.3831], ["Si", 0.0, 0.0, 0.3831], ["Si", 0.1667, 0.3333, 0.3831], ["Si", 0.3333, 0.6667, 0.3831], ["Si", 0.3333, 0.1667, 0.3831], ["Si", 0.5, 0.5, 0.3831], ["Si", 0.6667, 0.8333, 0.3831], ["Si", 0.5, 1.0, 0.3831], ["Si", 0.6667, 0.3333, 0.3831], ["Si", 0.8333, 0.6667, 0.3831], ["Si", 0.8333, 0.1667, 0.3831], ["C", 0.1667, 0.6667, 0.3691], ["C", 0.3333, 0.0, 0.3691], ["C", 0.1667, 0.1667, 0.3691], ["C", 0.3333, 0.5, 0.3691], ["C", 0.5, 0.8333, 0.3691], ["C", 0.5, 0.3333, 0.3691], ["C", 0.6667, 0.6667, 0.3691], ["C", 0.8333, 0.0, 0.3691], ["C", 0.6667, 0.1667, 0.3691], ["C", 0.8333, 0.5, 0.3691], ["C", 0.0, 0.8333, 0.3691], ["C", 0.0, 0.3333, 0.3691], ["H", 0.1667, 0.6667, 0.3455], ["H", 0.3333, 0.0, 0.3455], ["H", 0.1667, 0.1667, 0.3455], ["H", 0.3333, 0.5, 0.3455], ["H", 0.5, 0.8333, 0.3455], ["H", 0.5, 0.3333, 0.3455], ["H", 0.6667, 0.6667, 0.3455], ["H", 0.8333, 0.0, 0.3455], ["H", 0.6667, 0.1667, 0.3455], ["H", 0.8333, 0.5, 0.3455], ["H", 0.0, 0.8333, 0.3455], ["H", 0.0, 0.3333, 0.3455], ["Si", 0.9993, 0.495, 0.999], ["Si", 0.1653, 0.8316, 0.9993], ["Si", 0.9975, 0.9913, 0.0005], ["Si", 0.1649, 0.3304, 0.9992], ["Si", 0.3365, 0.667, 1.0], ["Si", 0.335, 0.1701, 0.0004], ["Si", 0.5, 0.5, 0.0013], ["Si", 0.6702, 0.8376, 0.0016], ["Si", 0.4996, 0.0033, 0.9984], ["Si", 0.6687, 0.3329, 0.9998], ["Si", 0.8332, 0.6631, 0.0001], ["Si", 0.837, 0.1646, 0.9997], ["C", 0.1677, 0.6648, 0.0125], ["C", 0.3323, 0.9998, 0.0132], ["C", 0.1648, 0.1633, 0.013], ["C", 0.3319, 0.498, 0.014], ["C", 0.5012, 0.8362, 0.0134], ["C", 0.5032, 0.335, 0.0143], ["C", 0.6681, 0.6679, 0.0139], ["C", 0.8357, 0.9999, 0.0146], ["C", 0.6692, 0.166, 0.0129], ["C", 0.8342, 0.4978, 0.0136], ["C", 0.9997, 0.829, 0.0146], ["C", 0.0002, 0.3314, 0.0139], ["Si", 0.1667, 0.6661, 0.055], ["Si", 0.3329, 0.9997, 0.0551], ["Si", 0.166, 0.1658, 0.0552], ["Si", 0.3324, 0.4994, 0.0556], ["Si", 0.5, 0.8343, 0.0554], ["Si", 0.5009, 0.3338, 0.0558], ["Si", 0.6671, 0.6669, 0.0557], ["Si", 0.8338, 0.0002, 0.056], ["Si", 0.6672, 0.1665, 0.0551], ["Si", 0.8334, 0.4993, 0.0554], ["Si", 0.0001, 0.8326, 0.0558], ["Si", 0.9999, 0.333, 0.0554], ["C", 0.1667, 0.5, 0.0694], ["C", 0.3333, 0.8333, 0.0694], ["C", 0.1667, 1.0, 0.0694], ["C", 0.3333, 0.3333, 0.0694], ["C", 0.5, 0.6667, 0.0694], ["C", 0.5, 0.1667, 0.0694], ["C", 0.6667, 0.5, 0.0694], ["C", 0.8333, 0.8333, 0.0694], ["C", 0.6667, 1.0, 0.0694], ["C", 0.8333, 0.3333, 0.0694], ["C", 0.0, 0.6667, 0.0694], ["C", 0.0, 0.1667, 0.0694], ["Si", 0.1667, 0.5, 0.1113], ["Si", 0.3333, 0.8333, 0.1113], ["Si", 0.1667, 1.0, 0.1113], ["Si", 0.3333, 0.3333, 0.1113], ["Si", 0.5, 0.6667, 0.1113], ["Si", 0.5, 0.1667, 0.1113], ["Si", 0.6667, 0.5, 0.1113], ["Si", 0.8333, 0.8333, 0.1113], ["Si", 0.6667, 1.0, 0.1113], ["Si", 0.8333, 0.3333, 0.1113], ["Si", 0.0, 0.6667, 0.1113], ["Si", 0.0, 0.1667, 0.1113], ["C", 0.1667, 0.6667, 0.1252], ["C", 0.3333, 0.0, 0.1252], ["C", 0.1667, 0.1667, 0.1252], ["C", 0.3333, 0.5, 0.1252], ["C", 0.5, 0.8333, 0.1252], ["C", 0.5, 0.3333, 0.1252], ["C", 0.6667, 0.6667, 0.1252], ["C", 0.8333, 0.0, 0.1252], ["C", 0.6667, 0.1667, 0.1252], ["C", 0.8333, 0.5, 0.1252], ["C", 0.0, 0.8333, 0.1252], ["C", 0.0, 0.3333, 0.1252], ["Si", 0.1667, 0.6667, 0.1669], ["Si", 0.3333, 0.0, 0.1669], ["Si", 0.1667, 0.1667, 0.1669], ["Si", 0.3333, 0.5, 0.1669], ["Si", 0.5, 0.8333, 0.1669], ["Si", 0.5, 0.3333, 0.1669], ["Si", 0.6667, 0.6667, 0.1669], ["Si", 0.8333, 0.0, 0.1669], ["Si", 0.6667, 0.1667, 0.1669], ["Si", 0.8333, 0.5, 0.1669], ["Si", 0.0, 0.8333, 0.1669], ["Si", 0.0, 0.3333, 0.1669], ["C", 1.0, 0.5, 0.1807], ["C", 0.1667, 0.8333, 0.1807], ["C", 0.0, 0.0, 0.1807], ["C", 0.1667, 0.3333, 0.1807], ["C", 0.3333, 0.6667, 0.1807], ["C", 0.3333, 0.1667, 0.1807], ["C", 0.5, 0.5, 0.1807], ["C", 0.6667, 0.8333, 0.1807], ["C", 0.5, 1.0, 0.1807], ["C", 0.6667, 0.3333, 0.1807], ["C", 0.8333, 0.6667, 0.1807], ["C", 0.8333, 0.1667, 0.1807], ["Si", 1.0, 0.5, 0.2226], ["Si", 0.1667, 0.8333, 0.2226], ["Si", 0.0, 0.0, 0.2226], ["Si", 0.1667, 0.3333, 0.2226], ["Si", 0.3333, 0.6667, 0.2226], ["Si", 0.3333, 0.1667, 0.2226], ["Si", 0.5, 0.5, 0.2226], ["Si", 0.6667, 0.8333, 0.2226], ["Si", 0.5, 1.0, 0.2226], ["Si", 0.6667, 0.3333, 0.2226], ["Si", 0.8333, 0.6667, 0.2226], ["Si", 0.8333, 0.1667, 0.2226], ["C", 0.1667, 0.6667, 0.2365], ["C", 0.3333, 0.0, 0.2365], ["C", 0.1667, 0.1667, 0.2365], ["C", 0.3333, 0.5, 0.2365], ["C", 0.5, 0.8333, 0.2365], ["C", 0.5, 0.3333, 0.2365], ["C", 0.6667, 0.6667, 0.2365], ["C", 0.8333, 0.0, 0.2365], ["C", 0.6667, 0.1667, 0.2365], ["C", 0.8333, 0.5, 0.2365], ["C", 0.0, 0.8333, 0.2365], ["C", 0.0, 0.3333, 0.2365], ["H", 0.1667, 0.6667, 0.2602], ["H", 0.3333, 0.0, 0.2602], ["H", 0.1667, 0.1667, 0.2602], ["H", 0.3333, 0.5, 0.2602], ["H", 0.5, 0.8333, 0.2602], ["H", 0.5, 0.3333, 0.2602], ["H", 0.6667, 0.6667, 0.2602], ["H", 0.8333, 0.0, 0.2602], ["H", 0.6667, 0.1667, 0.2602], ["H", 0.8333, 0.5, 0.2602], ["H", 0.0, 0.8333, 0.2602], ["H", 0.0, 0.3333, 0.2602], ["O", 0.1622, 0.8252, 0.642], ["Al", 0.5084, 0.6595, 0.661], ["O", 0.1242, 0.8941, 0.8134], ["O", 0.4829, 0.5537, 0.8149], ["O", 0.2415, 0.5906, 0.7429], ["O", 0.8641, 0.3403, 0.9179], ["O", 0.2587, 0.0481, 0.7628], ["O", 0.3008, 0.0039, 0.6932], ["O", 0.0618, 0.6673, 0.7808], ["O", 0.9674, 0.6455, 0.92], ["O", 0.1237, 0.246, 0.7671], ["O", 0.4084, 0.1644, 0.9125], ["O", 0.9085, 0.1722, 0.8085], ["Al", 0.1696, 0.8621, 0.7754], ["Nd", 0.732, 0.7218, 0.8137], ["Al", 0.0047, 0.3059, 0.9377], ["O", 0.8313, 0.9927, 0.693], ["O", 0.4767, 0.9976, 0.6419], ["Al", 0.3834, 0.7979, 0.8668], ["O", 0.0493, 0.3178, 0.6928], ["O", 0.6685, 0.4522, 0.9131], ["Al", 0.9906, 0.0071, 0.8914], ["O", 0.5463, 0.3863, 0.8522], ["O", 0.6752, 0.3555, 0.6418], ["Al", 0.2057, 0.1671, 0.7491], ["Al", 0.7634, 0.068, 0.782], ["Al", 0.7585, 0.4127, 0.7158], ["Nd", 0.1888, 0.6723, 0.9257], ["O", 0.8368, 0.6638, 0.6408], ["O", 0.0851, 0.9352, 0.9142], ["O", 0.9775, 0.8077, 0.6863], ["Al", 0.6938, 0.5035, 0.8765], ["Al", 0.3973, 0.4027, 0.8394], ["O", 0.6157, 0.0936, 0.7922], ["Al", 0.4389, 0.9759, 0.8075], ["O", 0.8104, 0.5353, 0.8065], ["O", 0.9011, 0.0037, 0.8581], ["Al", 0.3926, 0.6305, 0.7216], ["O", 0.1807, 0.0598, 0.8679], ["Al", 0.1642, 0.4928, 0.6695], ["O", 0.358, 0.1954, 0.9648], ["Al", 0.6532, 0.7618, 0.8894], ["O", 0.8557, 0.1521, 0.9632], ["Al", 0.8478, 0.3276, 0.88], ["O", 0.9863, 0.1412, 0.9175], ["O", 0.3171, 0.4099, 0.8727], ["Nd", 0.0526, 0.6297, 0.8301], ["Al", 0.8631, 0.5805, 0.7684], ["O", 0.9802, 0.988, 0.6429], ["Al", 0.1068, 0.6241, 0.7293], ["O", 0.801, 0.0972, 0.7438], ["Al", 0.4949, 0.1735, 0.9463], ["Nd", 0.4466, 0.9969, 0.7327], ["O", 0.7329, 0.1779, 0.857], ["Al", 0.6826, 0.5262, 0.666], ["O", 0.1543, 0.8109, 0.7342], ["O", 0.238, 0.2475, 0.8215], ["O", 0.8336, 0.4676, 0.8622], ["O", 0.7632, 0.2557, 0.6989], ["Al", 0.2608, 0.0102, 0.8965], ["O", 0.3605, 0.6776, 0.9634], ["O", 0.3129, 0.8786, 0.8917], ["O", 0.0984, 0.0651, 0.718], ["Al", 0.0044, 0.6704, 0.6666], ["Al", 0.2261, 0.0715, 0.83], ["O", 0.1773, 0.3641, 0.6423], ["Al", 0.1215, 0.9186, 0.7094], ["O", 0.8384, 0.6552, 0.9639], ["O", 0.8291, 0.2025, 0.6421], ["O", 0.2167, 0.6233, 0.8709], ["O", 0.1564, 0.3257, 0.9633], ["O", 0.3648, 0.8148, 0.8285], ["Al", 0.8749, 0.1428, 0.8475], ["O", 0.6611, 0.8217, 0.6416], ["O", 0.1546, 0.4703, 0.8119], ["Al", 0.8187, 0.477, 0.9362], ["O", 0.7218, 0.6747, 0.8661], ["Al", 0.9899, 0.8006, 0.9422], ["O", 0.3166, 0.1466, 0.6422], ["O", 0.6754, 0.6909, 0.6835], ["O", 0.6733, 0.8452, 0.9642], ["O", 0.667, 0.4188, 0.751], ["Nd", 0.7324, 0.8356, 0.7346], ["Al", 0.5229, 0.683, 0.9501], ["Nd", 0.3568, 0.6466, 0.7898], ["O", 0.8422, 0.5113, 0.6812], ["O", 0.6864, 0.8774, 0.7857], ["O", 0.3509, 0.299, 0.7283], ["O", 0.9211, 0.5129, 0.7371], ["Al", 0.8163, 0.3395, 0.6616], ["O", 0.5212, 0.5118, 0.6421], ["Al", 0.8372, 0.8657, 0.6676], ["O", 0.4072, 0.1057, 0.8239], ["Nd", 0.2286, 0.2464, 0.6823], ["O", 0.0006, 0.3197, 0.8641], ["O", 0.1276, 0.625, 0.6891], ["Nd", 0.6568, 0.297, 0.8228], ["Al", 0.1075, 0.2895, 0.8022], ["O", 0.4975, 0.0244, 0.9625], ["O", 0.5555, 0.8271, 0.8711], ["O", 0.0017, 0.5, 0.6423], ["Al", 0.3219, 0.9904, 0.6556], ["O", 0.1602, 0.4406, 0.9157], ["O", 0.5957, 0.4149, 0.698], ["Al", 0.8527, 0.9981, 0.9428], ["O", 0.5145, 0.6363, 0.914], ["O", 0.9892, 0.4773, 0.9627], ["Al", 0.8754, 0.1686, 0.7069], ["O", 0.665, 0.3287, 0.9626], ["Nd", 0.3603, 0.3684, 0.9239], ["Al", 0.1763, 0.4441, 0.8769], ["O", 0.9684, 0.9537, 0.9645], ["O", 0.4967, 0.8219, 0.7203], ["O", 0.8348, 0.7298, 0.7643], ["O", 0.3517, 0.5399, 0.6873], ["O", 0.8079, 0.8762, 0.9121], ["O", 0.3502, 0.6607, 0.6421], ["O", 0.5126, 0.5926, 0.742], ["Al", 0.5279, 0.438, 0.7326], ["O", 0.3514, 0.874, 0.7756], ["O", 0.148, 0.822, 0.9632], ["O", 0.4993, 0.5181, 0.9652]]}, "definitions": "The barrier for holes is the channel's valence edge less the insulator's, and that for electrons is the insulator's conduction edge less the channel's. By our own rule, the glass's valence edge passes over one filled level for every 20 anions, which in oxides usually puts it 0.2 to 0.7 eV under the highest, and with nitrogen can put it further. Its conduction edge passes over up to as many empty levels that are spread over fewer than ten atoms.", "run_times": ["r²SCAN and HSE06 on the channel's crystal in our DFT code (8 atoms): 8 s on 16 vCPUs (Intel Xeon).", "melt, quench and vibrations of the glass with PET-MAD, 6 runs (115 atoms): 941 to 2,839 s each on 4 vCPUs (AMD EPYC, Intel Xeon).", "r²SCAN relaxation of the glass in our DFT code, 6 runs (115 atoms): 229 to 498 s each on 16 vCPUs (AMD EPYC, Intel Xeon).", "levels of the glass in our DFT code, once with HSE06 and twice with dielectric-dependent PBE0, 6 runs (115 atoms): 176 to 435 s each on 16 vCPUs (AMD EPYC, Intel Xeon).", "melt and quench of the insulator on the channel with PET-MAD, 10 runs (290 atoms): 1,314 to 1,888 s each on 16 vCPUs (AMD EPYC).", "r²SCAN relaxation of the stack in our DFT code, 10 runs (386 atoms): 191 to 521 s each on 16 vCPUs (AMD EPYC)."]}